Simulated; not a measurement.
{"formula": "AgIn2SbO6", "space_group": "R3", "property": "effective masses", "method": {"name": "r²SCAN without spin–orbit coupling or phonons, as the bare bands' conductivity masses, averaged over each edge's carriers at 300 K", "program": "The DFT code and BoltzTraP2 26.3.1"}, "notes": ["A carrier's mass is the harmonic mean over directions.", "The distance to the next band is the least at one k-point, among the states within 0.1 eV of the edge.", "Spin–orbit coupling on its heavy atoms can change the masses markedly.", "Coordinates of k are in the reciprocal axes of the conventional cell.", "The remaining notes are on the crystal's structure and ground state.", "r²SCAN puts Cu's and Ag's filled d levels too high, so such a compound's gap is typically 0.8 to 1.5 eV too narrow, and can close."], "caution": "Some of these results are doubtful; see the notes after them.", "values": {"electron_mass_mₑ": 0.21, "electron_masses_by_direction_mₑ": {"in the ab plane": 0.2, "along c": 0.23}, "electron_density_of_states_mass_mₑ": 0.2, "effective_density_of_conduction_states_at_300_K_per_cm3": 2.3e+18, "conduction_bottom_at": "Γ", "distance_to_the_next_conduction_band_eV": 4.7, "hole_mass_mₑ": 5.4, "hole_masses_by_direction_mₑ": {"in the ab plane": 3.9, "along c": 31}, "hole_density_of_states_mass_mₑ": 19, "effective_density_of_valence_states_at_300_K_per_cm3": 2e+21, "valence_top_at": "zone-boundary point k = (0.5, 0, 0.5)", "distance_to_the_next_valence_band_eV": 0.06}, "structure": {"cell": {"a": 5.526, "c": 14.791}, "sites": [["Ag", "3a", 0, 0, 0], ["In", "3a", 0, 0, 0.2295], ["In", "3a", 0, 0, 0.7444], ["Sb", "3a", 0, 0, 0.5409], ["O", "9b", 0.0205, 0.346, 0.1433], ["O", "9b", 0.0845, 0.7122, 0.2973]], "relaxed_in": "r²SCAN", "starting_structure": "a calculated one from the Alexandria database"}, "ground_state": {"method": "r²SCAN", "program": "dft", "energy_above_hull_meV_per_atom": 66, "magnetic_order": "none"}, "notes_on_the_results": {"notes": ["The gap of these bands, 0.43 eV, is well under HSE06's with spin–orbit coupling, 1.46, so a light band's mass is probably too light."], "on_the_method": {"known_error": "We have no test on bands as narrow as its holes', whose masses depend strongly on the functional, and whose real carriers often hop as small polarons."}}, "run_times": {"this_property": ["r²SCAN single point with band energies, 2 runs (10 atoms, 6×6×6 k-mesh): 14 s (bands at 1 k-point) and 24 s (bands at 74 k-points) on 4 vCPUs (AMD EPYC).", "r²SCAN single point with band energies, 4 runs (10 atoms, 6×6×6 k-mesh): from 11 s to 19 s (both of those: bands at 320 k-points) on 16 vCPUs (AMD EPYC), summing to 62 s.", "BoltzTraP2, band interpolation and Boltzmann transport (10 atoms, 3 bands, 591 irreducible k-points): 11 s on 4 vCPUs (AMD EPYC).", "Together these used 20 vCPU-minutes."]}}